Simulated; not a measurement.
{"fragment": "SiH3SiHSiH3", "formula": "Si3H7", "covered_by": "Nb*, 26 in the cell, or 16.9 a nm²", "face": "NbSi₂(10-12)", "about": "Part of a network of reactions for the thermal atomic layer deposition of NbSi2 on itself. The slab was cut from the crystal at rev-vdW-DF2's lattice (a = 4.810, c = 6.607 Å), and is 7.6 Å thick, with its lowest 52% of atoms held and Si outermost. In rev-vdW-DF2 it had the lowest surface energy, by only 1 to 3%, of 24 endings of 6 low-index faces that aren't polar, each in its smallest cell, at chemical potentials midway between those of the film's equilibria with its two neighbouring solids. In rev-vdW-DF2's tests of this slab with Cl, CO and an adatom, a finer k-mesh than the energies' moved an energy of adsorption by up to 0.006 eV (0.5%), a wider cell (where the site was the same) by 0.01 eV (1.0%), and more held layers by 0.03 eV (2.5%), where the percentages are of those energies' mean size.", "method": "Plane-wave PAW DFT in our DFT code. rev-vdW-DF2 made the structures and vibrations, from starts that learned potentials proposed, and r²SCAN+rVV10, optB88-vdW and RPBE are single points on those structures. optB88-vdW is close kin to rev-vdW-DF2, so their agreement shows little. RPBE has no dispersion, so it binds large fragments too weakly, to the slab and to each other. A star marks what is adsorbed. Energies are electronic, with no zero-point energy unless they say so. PET-MAD ran with D3 dispersion. The slab is Nb27Si60, with its lowest 45 atoms held, in a cell of 1.53 nm² by 27.5 Å, with a dipole correction. Its k-mesh is 2×2 shifted for structures and 3×3 shifted for energies, which are extrapolated from a Gaussian smearing of 0.2 eV. Each energy had a search for lower electronic states. rev-vdW-DF2's also tested for a magnet, and the other methods have spin only where it found one. In a bond or a structure the slab's atoms are marked (s) and the layer's (l), and z is from the slab's highest atom under the layer alone. Atoms count as bonded within 1.22 times the sum of their covalent radii plus 0.1 Å, and hollows of different stacking aren't told apart. The layer serves as the surface. Its atoms stay near their places in the lowest arrangement found in which all touch the slab, and none of the slab's moves by over about 1.8 Å. Each energy is taken against that layer alone. Whatever the equation names is added to the whole layer. Whether such a layer would form, or last at a process's temperature, isn't tested here.", "the_layer_alone_in_rev-vdW-DF2": {"copies_by_their_bonds": {"Nb to 1 Si": 9, "Nb to 1 Nb and 2 Si": 4, "Nb to 2 Nb and 5 Si": 3, "Nb to 1 Nb and 3 Si": 3, "Nb to 3 Nb and 4 Si": 3, "Nb to 2 Nb and 3 Si": 2, "Nb to 1 Nb and 1 Si": 1, "Nb to 2 Nb and 4 Si": 1}, "contacts_of_bonding_length_between_copies": {"Nb–Nb": 82}, "it_rebuilds_the_face": "It moves atoms of the slab by up to about 1.8 Å."}, "known_errors": ["Against 9 binding energies of H, O and small molecules on Ru, Rh and Ir, derived from measurements, the mean absolute error was 0.33 eV (29% of the mean size) in rev-vdW-DF2, 0.49 (43%) in r²SCAN+rVV10, 0.33 (29%) in optB88-vdW and 0.29 (25%) in RPBE. In rev-vdW-DF2, all of them were too strong. RPBE's error is mostly that of NH₃ and two alkanes, which it binds too weakly or not at all. In rev-vdW-DF2, 7 differences between them of over 0.2 eV (0.61 on average) were 25% off, and 100% had the right sign. So rev-vdW-DF2 missed our pass mark (0.2 eV and 25%, with differences under 50% off and 85% right in sign). Trends between faces are barely tested. No measured case had a halogen, a precursor or a large ligand, or was on Mo or a compound.", "That check is of clean faces. Among spectators only two values were checked, water's binding among O on Ru and CO's barrier to burning among O on Rh (with 0.44 of a layer, against the measured 0.5), and the mean absolute error was 0.18 eV (20% of the mean size) in rev-vdW-DF2, 0.33 (37%) in r²SCAN+rVV10, 0.18 (21%) in optB88-vdW and 0.27 (30%) in RPBE. These are too few for a pass.", "A lower arrangement may exist. A fragment that is no step's reactant has seldom had such a start.", "Of 161 random states and tops on covered faces, a search twice as long from another seed found one lower by over 0.1 eV for 29 (18%), by 1.12 eV at most, and only a higher one for 25. It found one for 1 of the 2 that had none.", "In 14 random cases with no spin in the narrower cells, VASP's r²SCAN+rVV10 gave the saddles' heights over their two ends within 0.008 eV of this program's on average (1.0% of their mean size), and 0.04 eV at worst."], "search": "The learned potential PET-MAD relaxed 112 starts, and then 64 changes to the lowest. Another learned potential relaxed the lowest again, with more starts. DFT relaxed 1 of the proposed structures.", "run_times": ["a search for a fragment's layers with the learned potential PET-MAD (117 atoms): 2,998 s on 16 vCPUs (AMD EPYC).", "anneals by molecular dynamics, and relaxations with a learned potential, and not DFT (113 atoms): 100 s on one shared H100.", "relaxations with a learned potential, and not DFT, 2 runs (113 to 123 atoms): 2 to 29 s each on one shared H100.", "rev-vdW-DF2 relaxation of a slab in our DFT code, 5 runs (113 to 123 atoms): 235 to 999 s each on 16 vCPUs (AMD EPYC).", "rev-vdW-DF2 single point on a slab in our DFT code, with a search for lower electronic states, 3 runs (113 atoms): 140 to 1,297 s each on 16 vCPUs (AMD EPYC, Intel Xeon).", "a search for a fragment's poses with the learned potential PET-MAD (123 atoms): 1,426 s on 16 vCPUs (Intel Xeon).", "r²SCAN+rVV10 single point on a slab in our DFT code, with a search for lower electronic states (113 atoms): 300 s on 16 vCPUs (AMD EPYC).", "optB88-vdW single point on a slab in our DFT code, with a search for lower electronic states (113 atoms): 182 s on 16 vCPUs (Intel Xeon).", "RPBE single point on a slab in our DFT code, with a search for lower electronic states (113 atoms): 103 s on 16 vCPUs (Intel Xeon)."]}